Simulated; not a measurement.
{"formula": "Hf3PtC", "space_group": "Cmcm", "property": "relaxed structure and formation energy", "method": {"name": "r²SCAN", "program": "dft", "known_error": "On alloys and other crystals with few anions or none in our tests, it missed measured formation enthalpies by 0.05 eV per atom and volumes by 1.5% on average. Its competing phases and elements may have used any of our builds. Put on one zero, their energies agreed within 0.13 meV per atom in nine of ten, but about one magnetic run in fifty ended in another state."}, "notes": ["A learned potential took the relaxation's first steps, and DFT finished it. No distortion of lower symmetry was looked for, except any that an order of spins or orbitals brings, so the crystal may be unstable against one.", "The values with spin–orbit coupling rest on a further run, with no atom moved. All the others leave it out.", "The hull is built from a list of measured and predicted phases of these elements, in the same method. Most of those were relaxed by a learned potential and then loosely by DFT, which in a few left the potential's cell as it was.", "In our tests the cohesive energies of 22 transition metals missed by 0.4 eV per atom on average, and a compound carries its elements' errors in proportion.", "The states at the Fermi level are averaged over about 0.1 eV.", "A label such as Hf1 counts that element's sites, in the structure's order.", "The formation energy is relative to hcp Hf, fcc Pt and graphite.", "Our list of phases has no other structure of this formula, so none was compared."], "structure": {"cell": {"a": 3.321, "b": 11.567, "c": 8.852}, "sites": [["Hf", "4c", 0, 0.0563, 0.25], ["Hf", "8f", 0, 0.3718, 0.0588], ["Pt", "4c", 0, 0.747, 0.25], ["C", "4a", 0, 0, 0]], "relaxed_in": "r²SCAN", "before_relaxation": {"source": "a calculated one from the Alexandria database", "space_group": "Cmcm", "cell": {"a": 3.321, "b": 11.612, "c": 8.898}, "sites": [["Hf", "4c", 0, 0.0556, 0.25], ["Hf", "8f", 0, 0.372, 0.0579], ["Pt", "4c", 0, 0.7471, 0.25], ["C", "4a", 0, 0, 0]]}}, "values": {"formation_energy_eV_per_atom": -0.986, "energy_above_hull_meV_per_atom": 0, "cohesive_energy_eV_per_atom": 7.46, "band_gap_eV": 0.0, "states_at_fermi_level_per_eV_per_atom": 0.47, "unenhanced_sommerfeld_coefficient_mJ_per_K2_per_mol_of_atoms": 1.12, "density_g_per_cm3": 14.51, "volume_Å3_per_atom": 17.0, "magnetic_order": "none", "formation_energy_with_spin_orbit_eV_per_atom": -0.99, "band_gap_with_spin_orbit_eV": 0.0, "states_at_fermi_level_with_spin_orbit_per_eV_per_atom": 0.49, "dimensions_of_bonding": 3, "is_polar": false, "nearest_neighbours_Å": {"Hf–C": 2.29, "Hf–Pt": 2.76}, "neighbours": {"Hf1": "2 C at 2.31 Å (147° apart), 2 Pt at 2.76 Å and 10 Hf (4 at 3.19, 4 at 3.30 and 2 at 3.32 Å)", "Hf2": "2 C at 2.29 Å (93° apart), 3 Pt (2 at 2.78 and 1 at 3.06 Å) and 10 Hf at 3.14 to 3.43 Å", "Pt": "8 Hf (2 at 2.76, 4 at 2.78 and 2 at 3.06 Å)", "C": "6 Hf (4 at 2.29 and 2 at 2.31 Å) [CHf₆ octahedron, angles 87 to 93°]"}, "shortest_distances_of_other_pairs_Å": {"Pt–Pt": 3.32}, "lowest_mixture_of_other_formulas": [{"formula": "Hf6PtC4", "space_group": "Cmcm", "share_of_atoms": 0.55, "formation_energy_eV_per_atom": -1.059, "structure_is_from": "Alexandria"}, {"formula": "Hf2Pt", "space_group": "Fd-3m", "share_of_atoms": 0.45, "formation_energy_eV_per_atom": -0.846, "structure_is_by_analogy": true}], "energy_above_that_mixture_meV_per_atom": -23}, "notes_on_the_results": {"notes": ["The relaxed crystal is itself among the listed phases, one from Alexandria.", "No lower state came from starting with parallel spins."]}, "run_times": {"relaxation_and_ground_state": ["The learned potential PET-MAD, first guess at the structure, which DFT may not use (10 atoms): 9 s on 4 vCPUs (Intel Xeon).", "r²SCAN single point, 5 runs (10 atoms): from 8 s (180 k-points, light settings) to 26 s (600 k-points) on 4 vCPUs, summing to 85 s.", "r²SCAN relaxation (10 atoms, 288 k-points, 6 steps): 24 s on 4 vCPUs (AMD EPYC 9R45).", "r²SCAN single point with band energies (10 atoms, 288 k-points, bands at 242 k-points): 63 s on 4 vCPUs (Intel Xeon Platinum 8488C).", "r²SCAN single point with density of states (10 atoms, 108 k-points, 864-point k-mesh for the density of states): 18 s on 4 vCPUs (Intel Xeon 6975P-C).", "r²SCAN+SOC single point with density of states (10 atoms, 108 k-points, 864-point k-mesh for the density of states): 4.3 min on 4 vCPUs (Intel Xeon Platinum 8259CL).", "Together these used 31 vCPU-minutes."]}}